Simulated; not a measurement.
{"material": "amorphous Ga₀.₉B₀.₁O₁.₅ on 4H-SiC", "family": "amorphous insulators on GaN and silicon carbide", "design": {"channel": "4H-SiC", "host": "Ga", "guest": "B", "share": 0.1, "nitrogen": 0}, "what": "one periodic stack of amorphous Ga₀.₉B₀.₁O₁.₅ and 4H-SiC(0001), with two interfaces", "formula": "Ga43B5C120H24O84Si120", "method": "Quenched from the melt with the learned potential PET-MAD, and partly relaxed in r²SCAN with the channel's inner planes held. The barriers use this stack's line-up, HSE06 edges for the channel, and dielectric-dependent PBE0 edges for the vibrating glass. The channel is two mirrored halves, whose backs are capped with hydrogen and face each other across a gap.", "check_against_measurements": {"summary": "Barriers for holes were compared with 18 photoemission values from three groups, mostly of simple oxides on GaN. A change of insulator within one group's values was 0.63 eV off, against 1.03 eV for predicting no change, but among the metal oxides alone it was hardly better than predicting no change. Barriers for electrons failed the same check (1.6 eV off, no better than no change), and oxynitrides, the interface's own dipole and the other properties are unchecked.", "properties": {"barrier for holes": {"bar": "missed, with an error in a change of 0.63 eV, where 0.5 was allowed and predicting no change gives 1.03", "least_change_taken_as_resolved": "0.65 eV"}}, "failed": {"barrier for electrons": "an error in a change of 1.63 eV, against a bar of 0.50 and 1.60 for predicting no change"}}, "known_limit": "Against 12 measured cases on GaN and SiC, ten of this method's conduction edges were within about 0.8 eV, as often high as low. MgO's was about 3 eV too low, and that of an oxide of Al and Ti 1.5 eV too high. So a change in the barrier for electrons between insulators was no better than predicting none.", "caveats": ["By our own rule, a cell is partly crystallised if its cations' strongest Bragg peak is over half a perfect crystal's. Glassy ones have 0.15 to 0.4 of it, and some lie between.", "The hybrid's gaps of these glasses can miss those of real films by about 2 eV either way. Silica's is 9.9 eV against a measured 8.9 (Afanas'ev and Stesmans, 2000), and MgO's barriers on GaN are 2.3 eV for holes and 0.1 for electrons, against a measured 1.2 and 2.8 (Supardan and colleagues, 2019)."], "quench_ps": 13.8, "partly_crystallised": false, "strongest_bragg_peak_of_the_cations": 0.233, "barriers_ev": {"electrons": -0.781, "holes": 2.771}, "r2scan_gap_at_one_k_point_ev": 1.847, "largest_force_left_ev_angstrom": 0.1, "structure_from_learned_potential": {"lattice_angstrom": [[9.228, 5.328, 0.0], [-9.228, 5.328, 0.0], [0.0, 0.0, 45.382]], "sites_fractional": [["Si", 0.0007, 0.5037, 0.6052], ["Si", 0.1647, 0.8323, 0.6045], ["Si", 0.0039, 0.0006, 0.6028], ["Si", 0.167, 0.3346, 0.6031], ["Si", 0.3323, 0.6673, 0.603], ["Si", 0.3388, 0.1727, 0.6049], ["Si", 0.4996, 0.5016, 0.6027], ["Si", 0.6647, 0.8322, 0.6032], ["Si", 0.4988, 0.9958, 0.6058], ["Si", 0.6677, 0.3326, 0.6042], ["Si", 0.8306, 0.6654, 0.6025], ["Si", 0.8336, 0.1613, 0.6061], ["C", 0.1672, 0.6686, 0.5898], ["C", 0.3333, 0.0018, 0.5918], ["C", 0.1696, 0.1685, 0.5902], ["C", 0.3321, 0.5006, 0.5894], ["C", 0.4993, 0.8325, 0.5896], ["C", 0.5015, 0.3348, 0.5898], ["C", 0.6656, 0.6669, 0.5891], ["C", 0.8347, 0.9975, 0.5901], ["C", 0.6669, 0.1636, 0.5914], ["C", 0.8334, 0.4998, 0.5901], ["C", 0.9999, 0.8325, 0.5897], ["C", 0.9984, 0.3332, 0.5914], ["Si", 0.1666, 0.6671, 0.5485], ["Si", 0.3336, 0.0005, 0.5493], ["Si", 0.1674, 0.167, 0.5484], ["Si", 0.3329, 0.5002, 0.5481], ["Si", 0.4998, 0.8335, 0.5484], ["Si", 0.5001, 0.3332, 0.5484], ["Si", 0.6664, 0.6668, 0.548], ["Si", 0.8334, 0.9996, 0.5486], ["Si", 0.6668, 0.1658, 0.5494], ["Si", 0.8334, 0.4997, 0.5486], ["Si", 0.0, 0.8331, 0.5482], ["Si", 0.9991, 0.3333, 0.5492], ["C", 0.1667, 0.5, 0.5346], ["C", 0.3333, 0.8333, 0.5346], ["C", 0.1667, 1.0, 0.5346], ["C", 0.3333, 0.3333, 0.5346], ["C", 0.5, 0.6667, 0.5346], ["C", 0.5, 0.1667, 0.5346], ["C", 0.6667, 0.5, 0.5346], ["C", 0.8333, 0.8333, 0.5346], ["C", 0.6667, 1.0, 0.5346], ["C", 0.8333, 0.3333, 0.5346], ["C", 0.0, 0.6667, 0.5346], ["C", 0.0, 0.1667, 0.5346], ["Si", 0.1667, 0.5, 0.4929], ["Si", 0.3333, 0.8333, 0.4929], ["Si", 0.1667, 1.0, 0.4929], ["Si", 0.3333, 0.3333, 0.4929], ["Si", 0.5, 0.6667, 0.4929], ["Si", 0.5, 0.1667, 0.4929], ["Si", 0.6667, 0.5, 0.4929], ["Si", 0.8333, 0.8333, 0.4929], ["Si", 0.6667, 1.0, 0.4929], ["Si", 0.8333, 0.3333, 0.4929], ["Si", 0.0, 0.6667, 0.4929], ["Si", 0.0, 0.1667, 0.4929], ["C", 0.1667, 0.6667, 0.479], ["C", 0.3333, 0.0, 0.479], ["C", 0.1667, 0.1667, 0.479], ["C", 0.3333, 0.5, 0.479], ["C", 0.5, 0.8333, 0.479], ["C", 0.5, 0.3333, 0.479], ["C", 0.6667, 0.6667, 0.479], ["C", 0.8333, 0.0, 0.479], ["C", 0.6667, 0.1667, 0.479], ["C", 0.8333, 0.5, 0.479], ["C", 0.0, 0.8333, 0.479], ["C", 0.0, 0.3333, 0.479], ["Si", 0.1667, 0.6667, 0.4374], ["Si", 0.3333, 0.0, 0.4374], ["Si", 0.1667, 0.1667, 0.4374], ["Si", 0.3333, 0.5, 0.4374], ["Si", 0.5, 0.8333, 0.4374], ["Si", 0.5, 0.3333, 0.4374], ["Si", 0.6667, 0.6667, 0.4374], ["Si", 0.8333, 0.0, 0.4374], ["Si", 0.6667, 0.1667, 0.4374], ["Si", 0.8333, 0.5, 0.4374], ["Si", 0.0, 0.8333, 0.4374], ["Si", 0.0, 0.3333, 0.4374], ["C", 1.0, 0.5, 0.4237], ["C", 0.1667, 0.8333, 0.4237], ["C", 0.0, 0.0, 0.4237], ["C", 0.1667, 0.3333, 0.4237], ["C", 0.3333, 0.6667, 0.4237], ["C", 0.3333, 0.1667, 0.4237], ["C", 0.5, 0.5, 0.4237], ["C", 0.6667, 0.8333, 0.4237], ["C", 0.5, 1.0, 0.4237], ["C", 0.6667, 0.3333, 0.4237], ["C", 0.8333, 0.6667, 0.4237], ["C", 0.8333, 0.1667, 0.4237], ["Si", 1.0, 0.5, 0.3819], ["Si", 0.1667, 0.8333, 0.3819], ["Si", 0.0, 0.0, 0.3819], ["Si", 0.1667, 0.3333, 0.3819], ["Si", 0.3333, 0.6667, 0.3819], ["Si", 0.3333, 0.1667, 0.3819], ["Si", 0.5, 0.5, 0.3819], ["Si", 0.6667, 0.8333, 0.3819], ["Si", 0.5, 1.0, 0.3819], ["Si", 0.6667, 0.3333, 0.3819], ["Si", 0.8333, 0.6667, 0.3819], ["Si", 0.8333, 0.1667, 0.3819], ["C", 0.1667, 0.6667, 0.368], ["C", 0.3333, 0.0, 0.368], ["C", 0.1667, 0.1667, 0.368], ["C", 0.3333, 0.5, 0.368], ["C", 0.5, 0.8333, 0.368], ["C", 0.5, 0.3333, 0.368], ["C", 0.6667, 0.6667, 0.368], ["C", 0.8333, 0.0, 0.368], ["C", 0.6667, 0.1667, 0.368], ["C", 0.8333, 0.5, 0.368], ["C", 0.0, 0.8333, 0.368], ["C", 0.0, 0.3333, 0.368], ["H", 0.1667, 0.6667, 0.3445], ["H", 0.3333, 0.0, 0.3445], ["H", 0.1667, 0.1667, 0.3445], ["H", 0.3333, 0.5, 0.3445], ["H", 0.5, 0.8333, 0.3445], ["H", 0.5, 0.3333, 0.3445], ["H", 0.6667, 0.6667, 0.3445], ["H", 0.8333, 0.0, 0.3445], ["H", 0.6667, 0.1667, 0.3445], ["H", 0.8333, 0.5, 0.3445], ["H", 0.0, 0.8333, 0.3445], ["H", 0.0, 0.3333, 0.3445], ["Si", 0.0028, 0.5045, 0.0011], ["Si", 0.1704, 0.8354, 0.9991], ["Si", 0.0041, 0.0038, 0.9999], ["Si", 0.163, 0.3328, 0.9981], ["Si", 0.3371, 0.6709, 0.9989], ["Si", 0.3375, 0.172, 0.0011], ["Si", 0.5042, 0.5012, 0.9986], ["Si", 0.6686, 0.8355, 0.9996], ["Si", 0.5021, 0.0062, 0.9983], ["Si", 0.6708, 0.3364, 0.0009], ["Si", 0.8354, 0.6689, 0.0006], ["Si", 0.8338, 0.171, 0.999], ["C", 0.1709, 0.67, 0.0137], ["C", 0.3352, 0.0022, 0.0134], ["C", 0.1685, 0.1703, 0.0138], ["C", 0.3349, 0.5014, 0.0117], ["C", 0.5024, 0.838, 0.0127], ["C", 0.5045, 0.3379, 0.0145], ["C", 0.6677, 0.669, 0.0138], ["C", 0.8355, 0.0036, 0.0127], ["C", 0.6677, 0.168, 0.0138], ["C", 0.8361, 0.503, 0.0145], ["C", 0.0038, 0.8365, 0.0134], ["C", 0.9996, 0.3353, 0.0139], ["Si", 0.1677, 0.6674, 0.0554], ["Si", 0.3337, 0.0001, 0.0551], ["Si", 0.1668, 0.1674, 0.0552], ["Si", 0.3335, 0.5001, 0.0544], ["Si", 0.5003, 0.8343, 0.0549], ["Si", 0.5009, 0.3345, 0.0556], ["Si", 0.6664, 0.6668, 0.0553], ["Si", 0.8337, 0.0007, 0.0549], ["Si", 0.6667, 0.1665, 0.0553], ["Si", 0.8337, 0.5003, 0.0557], ["Si", 0.001, 0.8342, 0.0552], ["Si", 0.9998, 0.3333, 0.0553], ["C", 0.1667, 0.5, 0.0692], ["C", 0.3333, 0.8333, 0.0692], ["C", 0.1667, 1.0, 0.0692], ["C", 0.3333, 0.3333, 0.0692], ["C", 0.5, 0.6667, 0.0692], ["C", 0.5, 0.1667, 0.0692], ["C", 0.6667, 0.5, 0.0692], ["C", 0.8333, 0.8333, 0.0692], ["C", 0.6667, 1.0, 0.0692], ["C", 0.8333, 0.3333, 0.0692], ["C", 0.0, 0.6667, 0.0692], ["C", 0.0, 0.1667, 0.0692], ["Si", 0.1667, 0.5, 0.111], ["Si", 0.3333, 0.8333, 0.111], ["Si", 0.1667, 1.0, 0.111], ["Si", 0.3333, 0.3333, 0.111], ["Si", 0.5, 0.6667, 0.111], ["Si", 0.5, 0.1667, 0.111], ["Si", 0.6667, 0.5, 0.111], ["Si", 0.8333, 0.8333, 0.111], ["Si", 0.6667, 1.0, 0.111], ["Si", 0.8333, 0.3333, 0.111], ["Si", 0.0, 0.6667, 0.111], ["Si", 0.0, 0.1667, 0.111], ["C", 0.1667, 0.6667, 0.1249], ["C", 0.3333, 0.0, 0.1249], ["C", 0.1667, 0.1667, 0.1249], ["C", 0.3333, 0.5, 0.1249], ["C", 0.5, 0.8333, 0.1249], ["C", 0.5, 0.3333, 0.1249], ["C", 0.6667, 0.6667, 0.1249], ["C", 0.8333, 0.0, 0.1249], ["C", 0.6667, 0.1667, 0.1249], ["C", 0.8333, 0.5, 0.1249], ["C", 0.0, 0.8333, 0.1249], ["C", 0.0, 0.3333, 0.1249], ["Si", 0.1667, 0.6667, 0.1665], ["Si", 0.3333, 0.0, 0.1665], ["Si", 0.1667, 0.1667, 0.1665], ["Si", 0.3333, 0.5, 0.1665], ["Si", 0.5, 0.8333, 0.1665], ["Si", 0.5, 0.3333, 0.1665], ["Si", 0.6667, 0.6667, 0.1665], ["Si", 0.8333, 0.0, 0.1665], ["Si", 0.6667, 0.1667, 0.1665], ["Si", 0.8333, 0.5, 0.1665], ["Si", 0.0, 0.8333, 0.1665], ["Si", 0.0, 0.3333, 0.1665], ["C", 1.0, 0.5, 0.1802], ["C", 0.1667, 0.8333, 0.1802], ["C", 0.0, 0.0, 0.1802], ["C", 0.1667, 0.3333, 0.1802], ["C", 0.3333, 0.6667, 0.1802], ["C", 0.3333, 0.1667, 0.1802], ["C", 0.5, 0.5, 0.1802], ["C", 0.6667, 0.8333, 0.1802], ["C", 0.5, 1.0, 0.1802], ["C", 0.6667, 0.3333, 0.1802], ["C", 0.8333, 0.6667, 0.1802], ["C", 0.8333, 0.1667, 0.1802], ["Si", 1.0, 0.5, 0.2219], ["Si", 0.1667, 0.8333, 0.2219], ["Si", 0.0, 0.0, 0.2219], ["Si", 0.1667, 0.3333, 0.2219], ["Si", 0.3333, 0.6667, 0.2219], ["Si", 0.3333, 0.1667, 0.2219], ["Si", 0.5, 0.5, 0.2219], ["Si", 0.6667, 0.8333, 0.2219], ["Si", 0.5, 1.0, 0.2219], ["Si", 0.6667, 0.3333, 0.2219], ["Si", 0.8333, 0.6667, 0.2219], ["Si", 0.8333, 0.1667, 0.2219], ["C", 0.1667, 0.6667, 0.2358], ["C", 0.3333, 0.0, 0.2358], ["C", 0.1667, 0.1667, 0.2358], ["C", 0.3333, 0.5, 0.2358], ["C", 0.5, 0.8333, 0.2358], ["C", 0.5, 0.3333, 0.2358], ["C", 0.6667, 0.6667, 0.2358], ["C", 0.8333, 0.0, 0.2358], ["C", 0.6667, 0.1667, 0.2358], ["C", 0.8333, 0.5, 0.2358], ["C", 0.0, 0.8333, 0.2358], ["C", 0.0, 0.3333, 0.2358], ["H", 0.1667, 0.6667, 0.2594], ["H", 0.3333, 0.0, 0.2594], ["H", 0.1667, 0.1667, 0.2594], ["H", 0.3333, 0.5, 0.2594], ["H", 0.5, 0.8333, 0.2594], ["H", 0.5, 0.3333, 0.2594], ["H", 0.6667, 0.6667, 0.2594], ["H", 0.8333, 0.0, 0.2594], ["H", 0.6667, 0.1667, 0.2594], ["H", 0.8333, 0.5, 0.2594], ["H", 0.0, 0.8333, 0.2594], ["H", 0.0, 0.3333, 0.2594], ["O", 0.6823, 0.1002, 0.8471], ["Ga", 0.6665, 0.1437, 0.7065], ["Ga", 0.6593, 0.6645, 0.6621], ["O", 0.3267, 0.6641, 0.6399], ["Ga", 0.8216, 0.0086, 0.6699], ["Ga", 0.8046, 0.2141, 0.877], ["O", 0.3099, 0.8069, 0.6896], ["O", 0.3073, 0.3589, 0.6906], ["O", 0.0459, 0.4142, 0.8097], ["B", 0.0347, 0.98, 0.9367], ["Ga", 0.6152, 0.4555, 0.8115], ["O", 0.4332, 0.7911, 0.7508], ["O", 0.6666, 0.8293, 0.9633], ["O", 0.4847, 0.9716, 0.6411], ["O", 0.3694, 0.6631, 0.8057], ["O", 0.6375, 0.0612, 0.9024], ["O", 0.0498, 0.2533, 0.7373], ["O", 0.499, 0.5128, 0.6385], ["O", 0.3424, 0.6853, 0.962], ["Ga", 0.6627, 0.1759, 0.9373], ["Ga", 0.0017, 0.3512, 0.9432], ["O", 0.4076, 0.7487, 0.9046], ["Ga", 0.9849, 0.7773, 0.7279], ["Ga", 0.8844, 0.531, 0.7642], ["O", 0.3519, 0.1861, 0.9658], ["O", 0.2832, 0.9265, 0.7358], ["O", 0.8391, 0.14, 0.641], ["Ga", 0.6229, 0.6024, 0.8785], ["Ga", 0.6738, 0.8056, 0.8183], ["O", 0.5574, 0.6967, 0.8503], ["Ga", 0.6956, 0.6904, 0.7622], ["O", 0.1395, 0.9839, 0.8018], ["O", 0.7832, 0.8719, 0.7777], ["O", 0.146, 0.5034, 0.9194], ["Ga", 0.5619, 0.3845, 0.9401], ["O", 0.8036, 0.6283, 0.7431], ["Ga", 0.5019, 0.9502, 0.7741], ["O", 0.0135, 0.513, 0.9648], ["O", 0.8298, 0.1868, 0.9624], ["O", 0.8373, 0.6627, 0.9654], ["Ga", 0.5322, 0.31, 0.6664], ["O", 0.0266, 0.0064, 0.6396], ["Ga", 0.303, 0.5031, 0.664], ["Ga", 0.3218, 0.9923, 0.6972], ["B", 0.3578, 0.31, 0.7733], ["O", 0.8236, 0.6788, 0.6387], ["O", 0.5168, 0.5015, 0.9622], ["Ga", 0.7686, 0.7145, 0.935], ["O", 0.8489, 0.3477, 0.7579], ["O", 0.8259, 0.837, 0.6821], ["O", 0.0117, 0.1518, 0.6871], ["O", 0.7071, 0.522, 0.9122], ["O", 0.4839, 0.6569, 0.6832], ["O", 0.6074, 0.6202, 0.7989], ["O", 0.4047, 0.4555, 0.8908], ["Ga", 0.251, 0.012, 0.7684], ["Ga", 0.9798, 0.8296, 0.6611], ["O", 0.2978, 0.3969, 0.7783], ["O", 0.3751, 0.9883, 0.7935], ["Ga", 0.2571, 0.7084, 0.8318], ["O", 0.7174, 0.2026, 0.799], ["O", 0.1829, 0.3359, 0.6395], ["O", 0.0348, 0.9525, 0.746], ["B", 0.7373, 0.2233, 0.7691], ["O", 0.1364, 0.3195, 0.9629], ["Ga", 0.2496, 0.9794, 0.8344], ["O", 0.6199, 0.9487, 0.8056], ["O", 0.181, 0.8326, 0.9628], ["O", 0.2699, 0.3451, 0.8361], ["Ga", 0.1283, 0.6578, 0.6675], ["Ga", 0.9457, 0.5022, 0.8275], ["O", 0.8051, 0.5065, 0.8019], ["O", 0.2849, 0.194, 0.7531], ["O", 0.6505, 0.9754, 0.6904], ["Ga", 0.3759, 0.3044, 0.8643], ["O", 0.0076, 0.5211, 0.6403], ["Ga", 0.1051, 0.8694, 0.8983], ["O", 0.518, 0.5898, 0.7435], ["Ga", 0.3442, 0.0607, 0.9374], ["Ga", 0.0662, 0.2779, 0.834], ["O", 0.3478, 0.1947, 0.6421], ["Ga", 0.3774, 0.6014, 0.7674], ["Ga", 0.3847, 0.5456, 0.8345], ["O", 0.6132, 0.4875, 0.6871], ["O", 0.9757, 0.2204, 0.8685], ["Ga", 0.2438, 0.7246, 0.7355], ["O", 0.6755, 0.335, 0.9648], ["O", 0.6405, 0.1131, 0.7501], ["O", 0.6281, 0.7121, 0.9124], ["O", 0.6543, 0.8262, 0.6398], ["O", 0.8441, 0.3256, 0.9154], ["O", 0.8227, 0.6976, 0.8664], ["O", 0.0589, 0.6806, 0.7503], ["Ga", 0.5141, 0.7561, 0.9372], ["O", 0.9342, 0.8695, 0.9191], ["O", 0.834, 0.2994, 0.698], ["Ga", 0.1793, 0.1814, 0.6632], ["O", 0.1539, 0.5095, 0.6875], ["O", 0.2993, 0.9174, 0.9093], ["O", 0.8698, 0.8853, 0.8312], ["O", 0.5067, 0.0218, 0.9616], ["O", 0.8561, 0.4171, 0.8624], ["O", 0.3509, 0.8847, 0.8505], ["Ga", 0.1613, 0.6709, 0.9401], ["Ga", 0.4743, 0.5037, 0.708], ["O", 0.0232, 0.7353, 0.6908], ["O", 0.5651, 0.439, 0.8502], ["Ga", 0.9688, 0.9819, 0.7935], ["O", 0.4805, 0.325, 0.7855], ["O", 0.0642, 0.8926, 0.8596], ["O", 0.1876, 0.0547, 0.6924], ["O", 0.244, 0.5647, 0.857], ["O", 0.0022, 0.0043, 0.964], ["O", 0.0362, 0.6747, 0.9092], ["O", 0.1653, 0.0468, 0.9223], ["O", 0.5117, 0.2177, 0.9194], ["Ga", 0.4531, 0.9318, 0.8867], ["B", 0.9157, 0.8217, 0.8527], ["O", 0.0863, 0.6902, 0.8225], ["Ga", 0.2948, 0.5482, 0.8948], ["Ga", 0.8672, 0.5063, 0.8985], ["Ga", 0.0914, 0.3511, 0.7731], ["O", 0.1982, 0.5378, 0.7503], ["O", 0.1432, 0.8213, 0.6409], ["Ga", 0.4877, 0.8359, 0.6672], ["Ga", 0.1149, 0.1279, 0.7246], ["B", 0.676, 0.0873, 0.8184], ["O", 0.6646, 0.3337, 0.6395], ["Ga", 0.0123, 0.3268, 0.702], ["O", 0.0134, 0.171, 0.7978], ["O", 0.3443, 0.1279, 0.8597], ["O", 0.5039, 0.1586, 0.6935]]}, "structure_after_r2scan": {"lattice_angstrom": [[9.228, 5.328, 0.0], [-9.228, 5.328, 0.0], [0.0, 0.0, 45.382]], "sites_fractional": [["Si", 0.999, 0.5014, 0.6051], ["Si", 0.163, 0.8303, 0.6045], ["Si", 0.0019, 0.9986, 0.6028], ["Si", 0.165, 0.3324, 0.603], ["Si", 0.3307, 0.6654, 0.603], ["Si", 0.3369, 0.1705, 0.6049], ["Si", 0.498, 0.5, 0.6026], ["Si", 0.6636, 0.8309, 0.6031], ["Si", 0.4969, 0.9941, 0.606], ["Si", 0.666, 0.3306, 0.6044], ["Si", 0.8289, 0.6635, 0.6024], ["Si", 0.8318, 0.1599, 0.6061], ["C", 0.1659, 0.6669, 0.59], ["C", 0.3318, 1.0, 0.592], ["C", 0.1679, 0.1665, 0.5903], ["C", 0.3305, 0.4989, 0.5895], ["C", 0.498, 0.8311, 0.5899], ["C", 0.5001, 0.3333, 0.59], ["C", 0.6643, 0.6656, 0.5892], ["C", 0.8333, 0.9963, 0.5903], ["C", 0.6652, 0.1622, 0.5916], ["C", 0.8318, 0.498, 0.5903], ["C", 0.9984, 0.8309, 0.5898], ["C", 0.9969, 0.3314, 0.5915], ["Si", 0.1665, 0.6668, 0.5485], ["Si", 0.3333, 0.0002, 0.5492], ["Si", 0.1672, 0.1666, 0.5484], ["Si", 0.3326, 0.4999, 0.5481], ["Si", 0.4996, 0.8332, 0.5484], ["Si", 0.4999, 0.333, 0.5485], ["Si", 0.6662, 0.6665, 0.548], ["Si", 0.8332, 0.9993, 0.5485], ["Si", 0.6664, 0.1655, 0.5494], ["Si", 0.8331, 0.4993, 0.5486], ["Si", 0.9997, 0.8327, 0.5482], ["Si", 0.9988, 0.3329, 0.5491], ["C", 0.1667, 0.5, 0.5346], ["C", 0.3333, 0.8333, 0.5346], ["C", 0.1667, 1.0, 0.5346], ["C", 0.3333, 0.3333, 0.5346], ["C", 0.5, 0.6667, 0.5346], ["C", 0.5, 0.1667, 0.5346], ["C", 0.6667, 0.5, 0.5346], ["C", 0.8333, 0.8333, 0.5346], ["C", 0.6667, 1.0, 0.5346], ["C", 0.8333, 0.3333, 0.5346], ["C", 0.0, 0.6667, 0.5346], ["C", 0.0, 0.1667, 0.5346], ["Si", 0.1667, 0.5, 0.4929], ["Si", 0.3333, 0.8333, 0.4929], ["Si", 0.1667, 1.0, 0.4929], ["Si", 0.3333, 0.3333, 0.4929], ["Si", 0.5, 0.6667, 0.4929], ["Si", 0.5, 0.1667, 0.4929], ["Si", 0.6667, 0.5, 0.4929], ["Si", 0.8333, 0.8333, 0.4929], ["Si", 0.6667, 1.0, 0.4929], ["Si", 0.8333, 0.3333, 0.4929], ["Si", 0.0, 0.6667, 0.4929], ["Si", 0.0, 0.1667, 0.4929], ["C", 0.1667, 0.6667, 0.479], ["C", 0.3333, 0.0, 0.479], ["C", 0.1667, 0.1667, 0.479], ["C", 0.3333, 0.5, 0.479], ["C", 0.5, 0.8333, 0.479], ["C", 0.5, 0.3333, 0.479], ["C", 0.6667, 0.6667, 0.479], ["C", 0.8333, 0.0, 0.479], ["C", 0.6667, 0.1667, 0.479], ["C", 0.8333, 0.5, 0.479], ["C", 0.0, 0.8333, 0.479], ["C", 0.0, 0.3333, 0.479], ["Si", 0.1667, 0.6667, 0.4374], ["Si", 0.3333, 0.0, 0.4374], ["Si", 0.1667, 0.1667, 0.4374], ["Si", 0.3333, 0.5, 0.4374], ["Si", 0.5, 0.8333, 0.4374], ["Si", 0.5, 0.3333, 0.4374], ["Si", 0.6667, 0.6667, 0.4374], ["Si", 0.8333, 0.0, 0.4374], ["Si", 0.6667, 0.1667, 0.4374], ["Si", 0.8333, 0.5, 0.4374], ["Si", 0.0, 0.8333, 0.4374], ["Si", 0.0, 0.3333, 0.4374], ["C", 1.0, 0.5, 0.4237], ["C", 0.1667, 0.8333, 0.4237], ["C", 0.0, 0.0, 0.4237], ["C", 0.1667, 0.3333, 0.4237], ["C", 0.3333, 0.6667, 0.4237], ["C", 0.3333, 0.1667, 0.4237], ["C", 0.5, 0.5, 0.4237], ["C", 0.6667, 0.8333, 0.4237], ["C", 0.5, 1.0, 0.4237], ["C", 0.6667, 0.3333, 0.4237], ["C", 0.8333, 0.6667, 0.4237], ["C", 0.8333, 0.1667, 0.4237], ["Si", 1.0, 0.5, 0.3819], ["Si", 0.1667, 0.8333, 0.3819], ["Si", 0.0, 0.0, 0.3819], ["Si", 0.1667, 0.3333, 0.3819], ["Si", 0.3333, 0.6667, 0.3819], ["Si", 0.3333, 0.1667, 0.3819], ["Si", 0.5, 0.5, 0.3819], ["Si", 0.6667, 0.8333, 0.3819], ["Si", 0.5, 1.0, 0.3819], ["Si", 0.6667, 0.3333, 0.3819], ["Si", 0.8333, 0.6667, 0.3819], ["Si", 0.8333, 0.1667, 0.3819], ["C", 0.1667, 0.6667, 0.368], ["C", 0.3333, 0.0, 0.368], ["C", 0.1667, 0.1667, 0.368], ["C", 0.3333, 0.5, 0.368], ["C", 0.5, 0.8333, 0.368], ["C", 0.5, 0.3333, 0.368], ["C", 0.6667, 0.6667, 0.368], ["C", 0.8333, 0.0, 0.368], ["C", 0.6667, 0.1667, 0.368], ["C", 0.8333, 0.5, 0.368], ["C", 0.0, 0.8333, 0.368], ["C", 0.0, 0.3333, 0.368], ["H", 0.1667, 0.6667, 0.3445], ["H", 0.3333, 0.0, 0.3445], ["H", 0.1667, 0.1667, 0.3445], ["H", 0.3333, 0.5, 0.3445], ["H", 0.5, 0.8333, 0.3445], ["H", 0.5, 0.3333, 0.3445], ["H", 0.6667, 0.6667, 0.3445], ["H", 0.8333, 0.0, 0.3445], ["H", 0.6667, 0.1667, 0.3445], ["H", 0.8333, 0.5, 0.3445], ["H", 0.0, 0.8333, 0.3445], ["H", 0.0, 0.3333, 0.3445], ["Si", 0.0012, 0.5023, 0.0014], ["Si", 0.1688, 0.8337, 0.9995], ["Si", 0.0022, 0.0014, 1.0], ["Si", 0.1616, 0.3307, 0.9984], ["Si", 0.3354, 0.6687, 0.9991], ["Si", 0.336, 0.1706, 0.0011], ["Si", 0.5026, 0.4994, 0.999], ["Si", 0.667, 0.8333, 0.9996], ["Si", 0.5002, 0.0039, 0.9988], ["Si", 0.6692, 0.3344, 0.0011], ["Si", 0.8339, 0.6668, 0.0008], ["Si", 0.8323, 0.1688, 0.9994], ["C", 0.1694, 0.6682, 0.0137], ["C", 0.3337, 0.001, 0.0135], ["C", 0.1672, 0.1682, 0.0136], ["C", 0.3335, 0.4997, 0.0117], ["C", 0.5009, 0.8361, 0.0127], ["C", 0.503, 0.336, 0.0144], ["C", 0.6666, 0.6674, 0.0138], ["C", 0.8342, 0.0016, 0.0126], ["C", 0.6664, 0.1663, 0.0139], ["C", 0.8348, 0.501, 0.0145], ["C", 0.0023, 0.8347, 0.0135], ["C", 0.9985, 0.3337, 0.014], ["Si", 0.1674, 0.667, 0.0554], ["Si", 0.3333, 0.9999, 0.0552], ["Si", 0.1666, 0.167, 0.0552], ["Si", 0.3332, 0.4997, 0.0545], ["Si", 0.5, 0.8339, 0.0549], ["Si", 0.5007, 0.3342, 0.0556], ["Si", 0.6663, 0.6665, 0.0553], ["Si", 0.8334, 0.0003, 0.055], ["Si", 0.6664, 0.1662, 0.0554], ["Si", 0.8334, 0.4999, 0.0558], ["Si", 0.0008, 0.8338, 0.0552], ["Si", 0.9995, 0.333, 0.0554], ["C", 0.1667, 0.5, 0.0692], ["C", 0.3333, 0.8333, 0.0692], ["C", 0.1667, 1.0, 0.0692], ["C", 0.3333, 0.3333, 0.0692], ["C", 0.5, 0.6667, 0.0692], ["C", 0.5, 0.1667, 0.0692], ["C", 0.6667, 0.5, 0.0692], ["C", 0.8333, 0.8333, 0.0692], ["C", 0.6667, 1.0, 0.0692], ["C", 0.8333, 0.3333, 0.0692], ["C", 0.0, 0.6667, 0.0692], ["C", 0.0, 0.1667, 0.0692], ["Si", 0.1667, 0.5, 0.111], ["Si", 0.3333, 0.8333, 0.111], ["Si", 0.1667, 1.0, 0.111], ["Si", 0.3333, 0.3333, 0.111], ["Si", 0.5, 0.6667, 0.111], ["Si", 0.5, 0.1667, 0.111], ["Si", 0.6667, 0.5, 0.111], ["Si", 0.8333, 0.8333, 0.111], ["Si", 0.6667, 1.0, 0.111], ["Si", 0.8333, 0.3333, 0.111], ["Si", 0.0, 0.6667, 0.111], ["Si", 0.0, 0.1667, 0.111], ["C", 0.1667, 0.6667, 0.1249], ["C", 0.3333, 0.0, 0.1249], ["C", 0.1667, 0.1667, 0.1249], ["C", 0.3333, 0.5, 0.1249], ["C", 0.5, 0.8333, 0.1249], ["C", 0.5, 0.3333, 0.1249], ["C", 0.6667, 0.6667, 0.1249], ["C", 0.8333, 0.0, 0.1249], ["C", 0.6667, 0.1667, 0.1249], ["C", 0.8333, 0.5, 0.1249], ["C", 0.0, 0.8333, 0.1249], ["C", 0.0, 0.3333, 0.1249], ["Si", 0.1667, 0.6667, 0.1665], ["Si", 0.3333, 0.0, 0.1665], ["Si", 0.1667, 0.1667, 0.1665], ["Si", 0.3333, 0.5, 0.1665], ["Si", 0.5, 0.8333, 0.1665], ["Si", 0.5, 0.3333, 0.1665], ["Si", 0.6667, 0.6667, 0.1665], ["Si", 0.8333, 0.0, 0.1665], ["Si", 0.6667, 0.1667, 0.1665], ["Si", 0.8333, 0.5, 0.1665], ["Si", 0.0, 0.8333, 0.1665], ["Si", 0.0, 0.3333, 0.1665], ["C", 1.0, 0.5, 0.1802], ["C", 0.1667, 0.8333, 0.1802], ["C", 0.0, 0.0, 0.1802], ["C", 0.1667, 0.3333, 0.1802], ["C", 0.3333, 0.6667, 0.1802], ["C", 0.3333, 0.1667, 0.1802], ["C", 0.5, 0.5, 0.1802], ["C", 0.6667, 0.8333, 0.1802], ["C", 0.5, 1.0, 0.1802], ["C", 0.6667, 0.3333, 0.1802], ["C", 0.8333, 0.6667, 0.1802], ["C", 0.8333, 0.1667, 0.1802], ["Si", 1.0, 0.5, 0.2219], ["Si", 0.1667, 0.8333, 0.2219], ["Si", 0.0, 0.0, 0.2219], ["Si", 0.1667, 0.3333, 0.2219], ["Si", 0.3333, 0.6667, 0.2219], ["Si", 0.3333, 0.1667, 0.2219], ["Si", 0.5, 0.5, 0.2219], ["Si", 0.6667, 0.8333, 0.2219], ["Si", 0.5, 1.0, 0.2219], ["Si", 0.6667, 0.3333, 0.2219], ["Si", 0.8333, 0.6667, 0.2219], ["Si", 0.8333, 0.1667, 0.2219], ["C", 0.1667, 0.6667, 0.2358], ["C", 0.3333, 0.0, 0.2358], ["C", 0.1667, 0.1667, 0.2358], ["C", 0.3333, 0.5, 0.2358], ["C", 0.5, 0.8333, 0.2358], ["C", 0.5, 0.3333, 0.2358], ["C", 0.6667, 0.6667, 0.2358], ["C", 0.8333, 0.0, 0.2358], ["C", 0.6667, 0.1667, 0.2358], ["C", 0.8333, 0.5, 0.2358], ["C", 0.0, 0.8333, 0.2358], ["C", 0.0, 0.3333, 0.2358], ["H", 0.1667, 0.6667, 0.2594], ["H", 0.3333, 0.0, 0.2594], ["H", 0.1667, 0.1667, 0.2594], ["H", 0.3333, 0.5, 0.2594], ["H", 0.5, 0.8333, 0.2594], ["H", 0.5, 0.3333, 0.2594], ["H", 0.6667, 0.6667, 0.2594], ["H", 0.8333, 0.0, 0.2594], ["H", 0.6667, 0.1667, 0.2594], ["H", 0.8333, 0.5, 0.2594], ["H", 0.0, 0.8333, 0.2594], ["H", 0.0, 0.3333, 0.2594], ["O", 0.667, 0.0842, 0.8478], ["Ga", 0.6644, 0.1383, 0.7057], ["Ga", 0.6566, 0.6588, 0.6618], ["O", 0.3254, 0.662, 0.6401], ["Ga", 0.8164, 0.9999, 0.6687], ["Ga", 0.7954, 0.2006, 0.8773], ["O", 0.3053, 0.8007, 0.69], ["O", 0.3013, 0.353, 0.6904], ["O", 0.0393, 0.3955, 0.8105], ["B", 0.0293, 0.9712, 0.937], ["Ga", 0.6061, 0.435, 0.812], ["O", 0.4244, 0.778, 0.7509], ["O", 0.6628, 0.8244, 0.9632], ["O", 0.4813, 0.9683, 0.6414], ["O", 0.3638, 0.6493, 0.8057], ["O", 0.6317, 0.053, 0.9029], ["O", 0.0449, 0.2436, 0.7369], ["O", 0.4964, 0.5114, 0.6385], ["O", 0.3391, 0.681, 0.9619], ["Ga", 0.6595, 0.1711, 0.9379], ["Ga", 0.9993, 0.3458, 0.9436], ["O", 0.4082, 0.7411, 0.9041], ["Ga", 0.9727, 0.7651, 0.7278], ["Ga", 0.8823, 0.5188, 0.7642], ["O", 0.3521, 0.1835, 0.9655], ["O", 0.2766, 0.9195, 0.7361], ["O", 0.8349, 0.1366, 0.6412], ["Ga", 0.6167, 0.5864, 0.8793], ["Ga", 0.6713, 0.7871, 0.8183], ["O", 0.5524, 0.6784, 0.8502], ["Ga", 0.6835, 0.6688, 0.7624], ["O", 0.1384, 0.9662, 0.801], ["O", 0.7733, 0.8498, 0.7781], ["O", 0.1436, 0.497, 0.9194], ["Ga", 0.5461, 0.3686, 0.9413], ["O", 0.7948, 0.6106, 0.7434], ["Ga", 0.507, 0.9387, 0.7737], ["O", 0.0121, 0.5086, 0.9649], ["O", 0.8269, 0.1836, 0.9627], ["O", 0.8362, 0.6584, 0.9656], ["Ga", 0.5277, 0.3028, 0.6662], ["O", 0.0227, 0.0019, 0.6398], ["Ga", 0.2998, 0.4987, 0.6636], ["Ga", 0.3166, 0.9854, 0.6975], ["B", 0.345, 0.2962, 0.7737], ["O", 0.8209, 0.6748, 0.6388], ["O", 0.5138, 0.4976, 0.9624], ["Ga", 0.7627, 0.7026, 0.9352], ["O", 0.8581, 0.3363, 0.7599], ["O", 0.8224, 0.8301, 0.6823], ["O", 0.0055, 0.1445, 0.6868], ["O", 0.6988, 0.5089, 0.9127], ["O", 0.4811, 0.6523, 0.6835], ["O", 0.6009, 0.5999, 0.7993], ["O", 0.3988, 0.4429, 0.8912], ["Ga", 0.2663, 0.0119, 0.7697], ["Ga", 0.977, 0.824, 0.6609], ["O", 0.2863, 0.3839, 0.7784], ["O", 0.3897, 0.9872, 0.7933], ["Ga", 0.2505, 0.6949, 0.8314], ["O", 0.7214, 0.1855, 0.7996], ["O", 0.1797, 0.3322, 0.6396], ["O", 0.0142, 0.9386, 0.7456], ["B", 0.7423, 0.2098, 0.7698], ["O", 0.1347, 0.3163, 0.9632], ["Ga", 0.2363, 0.9635, 0.8359], ["O", 0.6159, 0.9312, 0.8064], ["O", 0.1823, 0.8316, 0.963], ["O", 0.2629, 0.3305, 0.8368], ["Ga", 0.1249, 0.653, 0.6672], ["Ga", 0.9372, 0.4821, 0.8275], ["O", 0.7957, 0.4849, 0.8017], ["O", 0.2731, 0.1797, 0.7536], ["O", 0.6475, 0.97, 0.6902], ["Ga", 0.3702, 0.2915, 0.865], ["O", 0.0056, 0.5167, 0.6404], ["Ga", 0.0993, 0.8584, 0.8994], ["O", 0.5064, 0.5739, 0.7438], ["Ga", 0.3398, 0.0456, 0.9389], ["Ga", 0.0581, 0.256, 0.8335], ["O", 0.3447, 0.1913, 0.6424], ["Ga", 0.3652, 0.587, 0.7672], ["Ga", 0.3773, 0.5311, 0.8345], ["O", 0.608, 0.4798, 0.6872], ["O", 0.963, 0.2015, 0.8676], ["Ga", 0.2369, 0.7168, 0.7352], ["O", 0.6709, 0.3302, 0.9647], ["O", 0.6447, 0.1046, 0.7503], ["O", 0.6225, 0.7007, 0.9125], ["O", 0.654, 0.8245, 0.6401], ["O", 0.8403, 0.3174, 0.9155], ["O", 0.8164, 0.6809, 0.8667], ["O", 0.0524, 0.6732, 0.7502], ["Ga", 0.5104, 0.7468, 0.9375], ["O", 0.9281, 0.8603, 0.9195], ["O", 0.8318, 0.2979, 0.6997], ["Ga", 0.1748, 0.1763, 0.663], ["O", 0.1503, 0.504, 0.6876], ["O", 0.2938, 0.9036, 0.9096], ["O", 0.8673, 0.8659, 0.8305], ["O", 0.5017, 0.018, 0.962], ["O", 0.8472, 0.4031, 0.8626], ["O", 0.3402, 0.8708, 0.8504], ["Ga", 0.1576, 0.6644, 0.9406], ["Ga", 0.4689, 0.4971, 0.7074], ["O", 0.0179, 0.7283, 0.6909], ["O", 0.5591, 0.4203, 0.8509], ["Ga", 0.9659, 0.9639, 0.7905], ["O", 0.4649, 0.3066, 0.7866], ["O", 0.0575, 0.8734, 0.8601], ["O", 0.183, 0.0485, 0.6927], ["O", 0.241, 0.5548, 0.8571], ["O", 0.9986, 0.9996, 0.964], ["O", 0.0274, 0.6636, 0.9102], ["O", 0.1611, 0.0343, 0.9229], ["O", 0.5041, 0.2059, 0.9197], ["Ga", 0.448, 0.9222, 0.8865], ["B", 0.9095, 0.8027, 0.8524], ["O", 0.0768, 0.67, 0.822], ["Ga", 0.2925, 0.5407, 0.895], ["Ga", 0.8593, 0.4954, 0.8987], ["Ga", 0.0777, 0.3375, 0.7728], ["O", 0.1863, 0.5281, 0.7509], ["O", 0.1404, 0.8171, 0.6411], ["Ga", 0.4844, 0.831, 0.6666], ["Ga", 0.104, 0.1141, 0.7245], ["B", 0.669, 0.069, 0.8191], ["O", 0.6619, 0.3293, 0.6398], ["Ga", 0.0091, 0.3196, 0.7015], ["O", 0.0089, 0.1519, 0.7972], ["O", 0.3294, 0.1118, 0.8611], ["O", 0.4999, 0.1524, 0.6941]]}, "definitions": "The barrier for holes is the channel's valence edge less the insulator's, and that for electrons is the insulator's conduction edge less the channel's. By our own rule, the glass's valence edge passes over one filled level for every 20 anions, which in oxides usually puts it 0.2 to 0.7 eV under the highest, and with nitrogen can put it further. Its conduction edge passes over up to as many empty levels that are spread over fewer than ten atoms.", "run_times": ["r²SCAN and HSE06 on the channel's crystal (8 atoms): 8 s on 16 vCPUs (Intel Xeon).", "melt, quench and vibrations of the glass with PET-MAD, 6 runs (125 atoms): 2,130 to 3,550 s each on 4 vCPUs (AMD EPYC).", "r²SCAN relaxation of the glass in the DFT code, 6 runs (125 atoms): 171 to 814 s each on 16 vCPUs (AMD EPYC, Intel Xeon).", "levels of the glass in the DFT code, once with HSE06 and twice with dielectric-dependent PBE0, 6 runs (125 atoms): 427 to 790 s each on 16 vCPUs (AMD EPYC, Intel Xeon).", "melt and quench of the insulator on the channel with PET-MAD, 10 runs (300 atoms): 989 to 1,889 s each on 16 vCPUs (AMD EPYC).", "r²SCAN relaxation of the stack in the DFT code, 10 runs (396 atoms): 195 to 596 s each on 16 vCPUs (AMD EPYC, Intel Xeon)."]}